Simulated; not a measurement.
{"formula": "C6H5IO", "space_group": "P2_1/c", "property": "electric field gradients and quadrupole couplings", "method": {"name": "r²SCAN+rVV10", "program": "dft", "known_error": "In our tests on 74 crystals, 83 quadrupole couplings of various elements lay typically 10% from the measured ones, and within 25% four times in five, though small ones can be far off."}, "notes": ["The gradients are for atoms at rest. Vzz is the tensor's principal value of largest size. A coupling is the size of eQVzz/h, for the isotope's tabulated quadrupole moment Q (Stone, IAEA, INDC(NDS)-0833, 2021). A site's number counts its element's sites in the structure's order.", "Spin–orbit coupling is left out, which can move the gradients at and beside I. In our tests it moved some heavy elements' by next to nothing, and Bi's in Bi₂Se₃ by over half.", "Our tests had no ²H. Where water or a CH₃, NH₃ or NH₄ group turns, a measured coupling is an average, and can be far smaller.", "The remaining notes are on the crystal's structure and ground state.", "The gap in r²SCAN+rVV10 is typically 20 to 30% too narrow, by our tests."], "values": {"sites": {"C1": {"Vzz_1e21_V_per_m2": 2.94, "asymmetry": 0.19}, "C2": {"Vzz_1e21_V_per_m2": 2.8, "asymmetry": 0.18}, "C3": {"Vzz_1e21_V_per_m2": 3.2, "asymmetry": 0.03}, "C4": {"Vzz_1e21_V_per_m2": 2.96, "asymmetry": 0.16}, "C5": {"Vzz_1e21_V_per_m2": 3.24, "asymmetry": 0.25}, "C6": {"Vzz_1e21_V_per_m2": -2.86, "asymmetry": 0.1}, "H1": {"Vzz_1e21_V_per_m2": 2.89, "asymmetry": 0.05, "isotope": "2H", "quadrupole_coupling_size_MHz": 0.2, "highest_NQR_line_MHz": 0.152}, "H2": {"Vzz_1e21_V_per_m2": 2.89, "asymmetry": 0.05, "isotope": "2H", "quadrupole_coupling_size_MHz": 0.2, "highest_NQR_line_MHz": 0.152}, "H3": {"Vzz_1e21_V_per_m2": 2.84, "asymmetry": 0.05, "isotope": "2H", "quadrupole_coupling_size_MHz": 0.197, "highest_NQR_line_MHz": 0.15}, "H4": {"Vzz_1e21_V_per_m2": 2.83, "asymmetry": 0.07, "isotope": "2H", "quadrupole_coupling_size_MHz": 0.196, "highest_NQR_line_MHz": 0.15}, "H5": {"Vzz_1e21_V_per_m2": 2.74, "asymmetry": 0.05, "isotope": "2H", "quadrupole_coupling_size_MHz": 0.189, "highest_NQR_line_MHz": 0.144}, "O": {"Vzz_1e21_V_per_m2": 13.0, "asymmetry": 0.72, "isotope": "17O", "quadrupole_coupling_size_MHz": 8.06, "highest_NQR_line_MHz": 2.23}, "I": {"Vzz_1e21_V_per_m2": -135, "asymmetry": 0.53, "Vzz_axis": "at 88° to its shortest bond (to O)", "isotope": "127I", "quadrupole_coupling_size_MHz": 2250, "highest_NQR_line_MHz": 643}}}, "structure": {"cell": {"a": 14.204, "b": 5.72, "c": 7.291, "beta": 100.33}, "sites": [["C", "4e", 0.1153, 0.1031, 0.365], ["C", "4e", 0.1172, 0.6143, 0.9515], ["C", "4e", 0.2005, 0.2163, 0.3517], ["C", "4e", 0.2042, 0.7208, 0.023], ["C", "4e", 0.2881, 0.1131, 0.4241], ["C", "4e", 0.2885, 0.6055, 1.0073], ["H", "4e", 0.0474, 0.1846, 0.3082], ["H", "4e", 0.0511, 0.7023, 0.9643], ["H", "4e", 0.2001, 0.1146, 0.7845], ["H", "4e", 0.2058, 0.6101, 0.5902], ["H", "4e", 0.3535, 0.2059, 0.4131], ["O", "4e", 0.4093, 0.5676, 0.3566], ["I", "4e", 0.4202, 0.7298, 0.6075]], "relaxed_in": "r²SCAN+rVV10", "starting_structure": "a measured one from the Crystallography Open Database"}, "ground_state": {"method": "r²SCAN+rVV10", "program": "dft", "energy_above_hull_meV_per_atom": 383, "magnetic_order": "none"}, "notes_on_the_results": {"notes": ["By Löwdin's projections, I's p orbital along the axis of Vzz holds 1.96 electrons, and the two across it 1.01 each on average. These counts move charge from anions to cations, so they compare only between sites with like neighbours, and to about 0.03 electron. In our tests such counts followed large changes of a gradient, but not always those of about 10%.", "The remaining notes are on the crystal's structure and ground state.", "Another structure of this formula, a measured one (COD 4508672) in space group P2_12_12_1, made of separate C₆H₅OI molecules, lies 172 meV per atom below the crystal."]}, "run_times": {"this_property": ["r²SCAN+rVV10 single point with electric field gradients (52 atoms, 64 k-points): 16 s on 16 vCPUs (AMD EPYC).", "r²SCAN+rVV10 single point (52 atoms, 64 k-points): 29 s on 16 vCPUs (AMD EPYC).", "Together these used 12 vCPU-minutes."]}}